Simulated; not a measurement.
{"formula": "Sr3Au4Zn2", "space_group": "C2/m", "property": "orbital make-up of the electronic states", "method": {"name": "r²SCAN, with Löwdin's projections of the states", "program": "our DFT code", "known_error": "In our tests on 61 crystals, our DFT code and VASP agreed within 0.05 eV on a centre and 1 point on a share nine times in ten, but another choice of orbitals often changes a share by 10 to 60% of itself, and typically moves a centre by 0.1 eV, or by 0.3 for an early metal's d and 0.7 for a metal's p."}, "notes": ["Our DFT code projects the states on free atoms' orbitals, made orthogonal by Löwdin's method, and our own script averages over energy, so counts and shares are approximate.", "A shell's centre is the mean energy of the middle 80% of its filled states, over all its element's atoms, and its marks are the means around their 10% and 90% points. Its count includes its share of the bonds, so a formally empty shell has one too.", "In our tests against measurement (in arXiv:1505.05245 and arXiv:2007.11150), r²SCAN put the d states of Zn and Cd 1.6 to 3.2 eV too high.", "Energies are from the Fermi level, and states are counted down to −12 eV, or −17 for Zn 3d. A shell may have gaps between its marks, so its centre is a mean and needn't be a level. Weight in a distant band can pull a mark far out, and the centre too.", "Densities of states are of both spins, and are converged to about 5%, except beside narrow peaks and in dips. Those at the Fermi level are averaged over about 0.1 eV, so beside a steep edge they take in its tail.", "The empty d shell of Sr is projected on for the shares, and not for the counts.", "The d shell of Sr is wide enough to take in part of the neighbours' states, so its weight at the Fermi level can be too high.", "These states are calculated without spin–orbit coupling, which would split Au 5d."], "caution": "Some of these results are doubtful; see the notes after them.", "values": {"filled_shells": {"Au 5d": {"electrons_per_atom": 9.8, "centre_eV": -4.72, "lower_mark_eV": -5.7, "upper_mark_eV": -3.9}, "Zn 3d": {"electrons_per_atom": 10.0, "centre_eV": -7.55, "lower_mark_eV": -7.7, "upper_mark_eV": -7.0}}, "states_at_the_fermi_level_per_eV_per_atom": 0.46, "mean_states_per_eV_per_atom_in_ranges_from_the_fermi_level": {"−1.5 to 0 eV": 0.31, "−0.3 to 0 eV": 0.41, "0 to 0.3 eV": 0.5, "0 to 1.5 eV": 0.58}, "shares_at_the_fermi_level_percent": {"Sr 4d": 39, "Au 5d": 4, "the rest": 57}, "states_at_the_fermi_level_per_eV_per_atom_of_its_element": {"Sr 4d": 0.53, "Au 5d": 0.046, "Zn 3d": 0.005}}, "structure": {"cell": {"a": 11.284, "b": 4.622, "c": 9.022, "beta": 110.29}, "sites": [["Sr", "2a", 0, 0, 0], ["Sr", "4i", 0.3629, 0, 0.31], ["Au", "4i", 0.0971, 0, 0.4156], ["Au", "4i", 0.2818, 0, 0.9258], ["Zn", "4i", 0.3359, 0, 0.6666]], "relaxed_in": "r²SCAN", "starting_structure": "a calculated one from the Alexandria database"}, "ground_state": {"method": "r²SCAN", "program": "our DFT code", "energy_above_hull_meV_per_atom": 0, "magnetic_order": "none"}, "notes_on_the_results": {"notes": ["Within 1.5 eV of the Fermi level the density of states, per eV and atom and averaged over about 0.1 eV, is highest (0.66) at +0.40 eV. Within 1.5 eV of the Fermi level it is lowest (0.22) at the lower end of that range.", "The rest of the states lies in shells that aren't named, such as most elements' outer s, or in no orbital, as between the atoms. At the Fermi level it is so large that the named shells are a poor description. Most metals' empty p shells aren't projected on, so their neighbours' counts and shares take in part of that weight."]}, "run_times": {"this_property": ["Our DFT code, r²SCAN single point with density of states, 2 runs (9 atoms, 405 k-points, 2,048-point k-mesh for the density of states): 52 to 55 s each on 16 vCPUs (AMD EPYC).", "Of these, the runs added for the analysis of the shells (methods run: r²SCAN) used 15 vCPU-minutes.", "Of these, the runs added for the analysis of the Fermi level (methods run: r²SCAN) used 14 vCPU-minutes.", "A calculation may also rest on runs that weren't added for it."]}}